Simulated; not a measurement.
{"formula": "BaUTiO6", "space_group": "P2_1/c", "property": "surface energy and band edges", "of": {"face": "(0 1 1)", "termination": "O, with O at 0.15 Å and Ba at 0.30 Å beneath it as cut"}, "method": {"name": "r²SCAN on a slab, with HSE06 for the band edges that are marked so", "program": "dft", "known_error": "In our tests on ten faces, ionisation energies were on average 0.4 eV off in HSE06 and 0.8 in r²SCAN, and up to 1.1 and 1.7 too low (MgO), and seven faces' affinities 0.3 and 0.4 eV off on average, and up to 0.9 and 1.2; the surface energy is untested."}, "notes": ["The band edges are the crystal's own, and leave out the face's states in the gap.", "The slab is bare and stoichiometric. A learned potential (PET-OMat) chose its cut and starting positions, from which r²SCAN relaxed it, with its middle held. A reconstruction may have been missed.", "The remaining notes are on the crystal's structure and ground state.", "Where empty 5f levels set the gap, that in r²SCAN can be far narrower than a hybrid functional's, and we haven't tested it against measurement.", "With spin–orbit coupling a gap in r²SCAN is usually too narrow, so it needn't be nearer the real one than the gap without."], "caution": "The crystal's structure or ground state is in some doubt; see the notes after the results.", "values": {"surface_energy_J_per_m2": 0.8, "ionisation_energy_eV": 5.96, "electron_affinity_eV": 3.65, "ionisation_energy_hse06_eV": 6.7, "electron_affinity_hse06_eV": 2.83, "gap_at_face_eV": 1.97, "filled_surface_states_above_valence_top_eV": 0.34, "tensile_surface_stress_averaged_over_directions_N_per_m": -0.1, "outer_atoms_move_out_from_slab_middle_A": {"O": -0.06}}, "structure": {"cell": {"a": 6.489, "b": 8.605, "c": 10.25, "beta": 103.37}, "sites": [["Ba", "4e", 0.0374, 0.2335, 0.3418], ["U", "4e", 0.4764, 0.0178, 0.178], ["Ti", "4e", 0.3857, 0.6515, 0.951], ["O", "4e", 0.1214, 0.6613, 0.9475], ["O", "4e", 0.1861, 0.0418, 0.1271], ["O", "4e", 0.2332, 0.0099, 0.7635], ["O", "4e", 0.4169, 0.7151, 0.7774], ["O", "4e", 0.4266, 0.0612, 0.3875], ["O", "4e", 0.4903, 0.1509, 0.9868]], "relaxed_in": "r²SCAN", "starting_structure": "a measured one from the Crystallography Open Database", "slab": {"atoms": 108, "thickness_A": 19.5, "surface_cell": {"a": 6.49, "b": 13.38, "gamma": 79.8}}}, "ground_state": {"method": "r²SCAN", "program": "dft", "energy_above_hull_meV_per_atom": 0, "magnetic_order": "none"}, "notes_on_the_results": {"notes": ["The band edges in HSE06 rest on its gap for the crystal, of 3.87 eV. Spin–orbit coupling, which is left out, may narrow this gap, as it does those of UO₃'s forms by 0.4 to 1.0 eV (Wei et al., 2025). Without it, HSE06's gaps for four of those are 0.3 to 1.3 eV wider than the measured ones. A uranyl group also absorbs light from about 2.5 eV (Skrodzki et al., 2018, Sci. Rep. 8, 11629), by an excitation within the group, which a band gap leaves out.", "The cut breaks 9.4 Ba–O (2.76 to 3.08 Å) and 7.0 U–O (2.28 to 2.41 Å) bonds per nm², besides 2.3 Ba–O (3.45 Å) contacts, for the two new faces together.", "The values leave out spin–orbit coupling, which takes the crystal's gap from 2.31 to 1.99 eV, and can move both band edges.", "Another cut of this face gives 0.86 J/m².", "The remaining notes are on the crystal's structure and ground state.", "The ground state's band edges weren't searched for again with spin–orbit coupling, so its gap with that may be too wide."]}, "run_times": {"this_property": ["The learned potential PET-OMat, first guess at the structure, which DFT may not use (36 atoms): 11 s on 4 vCPUs (AMD EPYC).", "The learned potential PET-OMat, screening and relaxations of candidate slabs, 4 runs: from 1.7 min (at most 128 atoms, 1 face) to 15 min (at most 128 atoms, 13 faces) on 16 vCPUs (AMD EPYC), summing to 25 min.", "r²SCAN relaxation in a fixed cell, 12 runs (cell with vacuum): from 69 s (72 atoms, 4 k-points, 7 steps) to 4.1 min (108 atoms, 6 k-points, 8 steps) on 16 vCPUs (Intel Xeon), summing to 24 min.", "r²SCAN single point, 20 runs: from 15 s (36 atoms, 36 k-points) to 2.9 min (108 atoms, 12 k-points, cell with vacuum) on 16 vCPUs (Intel Xeon), summing to 22 min.", "r²SCAN single point (36 atoms, 24 k-points): 41 s on 4 vCPUs (Intel Xeon).", "r²SCAN single point with band energies, 7 runs: from 17 s (36 atoms, 24 k-points, bands at 1 k-point) to 5.6 min (108 atoms, 12 k-points, bands at 16 k-points, cell with vacuum) on 16 vCPUs (Intel Xeon), summing to 19 min.", "r²SCAN single point with band energies (36 atoms, 16 k-points, bands at 1 k-point): 51 s on 4 vCPUs (Intel Xeon).", "HSE06 single point with band energies (36 atoms, 24 k-points, bands at 1 k-point): 6.5 min on 32 vCPUs (Intel Xeon).", "HSE06 single point, 5 runs (72 atoms, cell with vacuum): from 24 min (2 k-points) to 59 min (4 k-points) on 32 vCPUs (Intel Xeon), summing to 3.6 h.", "HSE06 single point (72 atoms, 2 k-points, cell with vacuum): 2.4 h on 16 vCPUs (Intel Xeon).", "Together these used 180 vCPU-hours.", "These runs were for 6 cuts of its faces together."]}}